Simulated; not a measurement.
{"formula": "Tl3VS4", "space_group": "I-43m", "property": "the paramagnet's gap, local moments and mass enhancement, from its d electrons' repulsion", "method": {"name": "DFT+DMFT, starting from the crystal as relaxed in r²SCAN+rVV10", "program": "w2dynamics 1.1.5; Quantum ESPRESSO 7.5; TRIQS 4.0.2", "settings": {"double_counting": "fixed", "bands": "pbesol", "kelvin": 600, "anion_u": true}, "run_in": "PBEsol+DMFT at 600 K with a fixed double counting", "by_quantity": ["band gap: PBEsol+DMFT at 600 K with a fixed double counting, paramagnetic"], "in_general": "Dynamical mean-field theory solves open d shells' density–density repulsion by quantum Monte Carlo, without magnetic order, spin–orbit coupling or correlations between atoms. It starts from DFT, with a fixed U lowering anions' p levels. U is from linear response (±0.5 eV), and J 70% of the atom's. Gaps are mostly within 1 eV of measurement (Fe₂O₃'s is nearly doubled), γ within about threefold. Some Mott insulators stay metallic. This calculation starts from PBEsol's bands. In our tests its gaps on r²SCAN's and PBEsol's bands differed by up to about 0.8 eV, either way. On r²SCAN's its γ was lower in 9 of 10 metals, typically by 15%, and so further below measurement in 8. On r²SCAN's bands over a third of the high-spin oxides of Mn, Fe and Co didn't settle, and so got no values. On PBEsol's, the fluoride MnF₂'s gap is 2 to 4 eV too narrow. Quantum ESPRESSO gives the bands and U. TRIQS gives the orbitals and lattice sums, and w2dynamics the Monte Carlo, which TRIQS repeats. Our own scripts run the loop, fit the self-energy, and derive gaps, masses and γ.", "caveats": ["A broad band may give none, though it holds many states. The gap is found from a self-energy that is continued from imaginary frequencies, so gaps that differ by under about 0.4 eV may differ only by noise.", "Hund's coupling, the double counting and the use of a U on anions were chosen here to suit measured gaps, masses and heat capacities, perhaps including this crystal's."]}, "notes": ["DFT+DMFT of the paramagnet at 600 K, by w2dynamics and TRIQS on Quantum ESPRESSO's PBEsol bands without spin. The p levels are lowered by a fixed U, from linear response in other compounds: 3 eV on S. The d shells have U from linear response and J at 70% of the free atom's: 4.8 and 0.64 eV for V. The double counting is fixed at the bands' own d counts, which holds the shells near those, in place of the density's feedback."], "structure": {"cell": {"a": 7.503}, "sites": [["Tl", "6b", 0, 0.5, 0.5], ["V", "2a", 0, 0, 0], ["S", "8c", 0.1657, 0.1657, 0.1657]], "relaxed_in": "r²SCAN+rVV10", "starting_structure": "a measured one from the Crystallography Open Database"}, "values": {"paramagnet's_state_by_DMFT_(insulator_semimetal_bad_metal_damped_metal_or_Fermi_liquid)": "insulator", "paramagnet's_gap_by_DMFT_in_eV": 1.9, "magnetic_ions'_share_of_the_states_at_the_poorer_edge_of_the_gap_by_DMFT_taken_as_0_if_there_is_no_gap_or_a_wide_band_sets_it_in_%": 0, "mass_enhancement_by_DMFT": null, "electronic_heat_capacity_coefficient_γ_by_DMFT_per_formula_unit_in_mJ/(mol_K²)": null, "paramagnet's_largest_lasting_local_moment_along_one_axis_by_DMFT_in_μB": 0, "largest_instantaneous_local_moment_along_one_axis_by_DMFT_in_μB": 1.73}, "notes_on_the_results": {"notes": ["The paramagnet is an insulator, with a gap of 1.9 eV, where the bands have a gap of 2.0 eV. In their nearest 0.5 eV, the main bodies of states are 13% V d on the filled side and 63% V d on the empty one.", "V's d shell holds 3.73 electrons with its share of the bonds (3.75 in the bands), and that number fluctuates by ±1.00. Electrons in each orbital: e 0.66 × 2; t₂ 0.80 × 3.", "V's moment is 1.73 μB at any instant, as a root mean square along one axis, and 0.00 μB of that lasts rather than being screened. Its d states peak at about −2.5, +1.2 and +1.9 eV from the middle of the gap. Peaks that lie over 1 eV away are rough, and may merge. A broad band may give none, though it holds many states. The gap is found from a self-energy that is continued from imaginary frequencies, so gaps that differ by under about 0.4 eV may differ only by noise."]}, "run_times": {"this_calculation": ["Quantum ESPRESSO, DFPT@PBEsol linear-response Hubbard U with its ground state (8 atoms, 1 perturbed atom, coarse k- and q-meshes): 42 s on 16 vCPUs (AMD EPYC)."]}}